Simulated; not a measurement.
{"fragment": "SiH2", "formula": "SiH2", "face": "TiSi(210)", "about": "Part of a network of reactions for the thermal atomic layer deposition of TiSi on itself. The slab was cut from the crystal at rev-vdW-DF2's lattice (a = 6.520, b = 3.632, c = 4.994 Å), and is 8.2 Å thick, with its lowest 56% of atoms held and Si outermost. In rev-vdW-DF2 it had the lowest surface energy of 38 endings of 9 low-index faces that aren't polar, each in its smallest cell, at chemical potentials midway between those of the film's equilibria with its two neighbouring solids. In rev-vdW-DF2's tests of this slab with Cl, CO and an adatom, a finer k-mesh than the energies' moved an energy of adsorption by up to 0.005 eV (0.3%), a wider cell (where the site was the same) by 0.006 eV (0.4%), and more held layers by 0.03 eV (1.6%), where the percentages are of those energies' mean size.", "method": "Plane-wave PAW DFT. rev-vdW-DF2 made the structures and vibrations, from starts that learned potentials proposed, and r²SCAN+rVV10, optB88-vdW and RPBE are single points on those structures. optB88-vdW is close kin to rev-vdW-DF2, so their agreement shows little, and RPBE has no dispersion, so it binds large fragments too weakly. A star marks what is adsorbed. Each fragment is alone in its cell on a clean face, where a film that grows is crowded and rough. Energies are electronic, with no zero-point energy unless they say so. The slab is Ti32Si32, with its lowest 36 atoms held, in a cell of 0.97 nm² by 25 Å, with a dipole correction. Its k-mesh is 2×2 shifted for structures and 3×3 shifted for energies, which are extrapolated from a Gaussian smearing of 0.2 eV. Each energy had a search for lower electronic states. rev-vdW-DF2's also tested for a magnet, and the other methods have spin only where it found one. Free molecules and solids were relaxed in rev-vdW-DF2 too, in cells and meshes of their own, and each method has one cutoff for them and the slab. Atoms count as bonded within 1.22 times the sum of their covalent radii plus 0.1 Å, and hollows of different stacking aren't told apart. Wavenumbers are with the slab held still, so by the reduced mass the stretch of a bond to one of its atoms is too low, by up to about half where that atom is much the lighter.", "search": "The learned potential PET-MAD relaxed 32 starts, which were made by docking it at random sites. It then tried 16 changes to the lowest. Another learned potential relaxed 96 more starts. DFT relaxed 3 of the proposed structures.", "known_errors": ["Against 9 binding energies of H, O and small molecules on Ru, Rh and Ir, derived from measurements, the mean absolute error was 0.33 eV (29% of the mean size) in rev-vdW-DF2, 0.49 (43%) in r²SCAN+rVV10, 0.33 (29%) in optB88-vdW and 0.29 (25%) in RPBE. In rev-vdW-DF2, all of them were too strong. RPBE's error is mostly that of NH₃ and two alkanes, which it binds too weakly or not at all. In rev-vdW-DF2, 7 differences between them of over 0.2 eV (0.61 on average) were 25% off, and 100% had the right sign. So rev-vdW-DF2 missed our pass mark (0.2 eV and 25%, with differences under 50% off and 85% right in sign). Trends between faces are barely tested. No measured case had a halogen, a precursor or a large ligand, or was on Mo or a compound.", "A random 75 early fragments were searched again, about three times as hard and from another seed. In rev-vdW-DF2 that found a state over 0.1 eV lower (3% of a mean formation energy) in 6 of them, by at most 0.8 eV. The larger ones among them had had about 50 to 65 starts on PET-MAD, where later ones have 112."], "formation_energy_eV": {"reaction": "SiH4(g) → SiH2* + H2(g)", "rev-vdW-DF2": -0.64, "r²SCAN+rVV10": -0.62, "optB88-vdW": -0.53, "RPBE": -0.17, "range": "0.47 eV, 96% of their mean size (0.11 eV without RPBE)", "signs": "agree"}, "in_rev-vdW-DF2": {"bonded": "Si to 1 Si and 2 Ti; H to 1 Ti", "bonds_to_the_slab_Å": {"Si1–Si(s)": [2.36], "Si1–Ti(s)": [2.51, 2.65], "H3–Ti(s)": [1.93]}, "own_bonds_Å": {"Si1–H2": 1.5, "Si1–H3": 1.61}, "bader_charge_e": -0.37, "bader_charges_e": {"Si1": 0.89, "H2": -0.61, "H3": -0.65}, "work_function_eV": {"clean": 4.59, "with_it": 4.57}, "d_band_centre_of_the_bonded_atoms_when_clean_eV": 1.05, "largest_move_of_a_slab_atom_Å": 0.15, "wavenumbers_cm-1": "177 191 299 415 490 594 1245 1548 2092", "poses_and_their_eV_above_it_on_the_structures_mesh": [["Si to 1 Si and 2 Ti; H to 1 Ti", 0.0], ["Si to 1 Si and 2 Ti; H to 1 Ti", 0.17]], "structure_Å": "Si1 0.00 0.00 1.40; H2 -0.42 0.15 2.84; H3 1.37 0.83 1.53; Ti(s) -0.53 -1.06 -0.81; Ti(s) 1.47 1.38 -0.33; Si(s) -1.25 1.41 -0.02"}, "run_times": ["a search for a fragment's poses with the learned potential PET-MAD (67 atoms): 75 s on 16 vCPUs (AMD EPYC).", "relaxations with a learned potential, and not DFT (67 atoms): 7 s on one shared H100.", "rev-vdW-DF2 relaxation of a slab, 4 runs (64 to 67 atoms): 40 to 95 s each on 16 vCPUs (AMD EPYC, Intel Xeon).", "rev-vdW-DF2 single point on a slab, with a search for lower electronic states, 3 runs (64 to 67 atoms): 60 to 373 s each on 16 vCPUs (AMD EPYC, Intel Xeon).", "r²SCAN+rVV10 single point on a slab, with a search for lower electronic states, 2 runs (64 to 67 atoms): 132 to 346 s each on 16 vCPUs (AMD EPYC, Intel Xeon).", "optB88-vdW single point on a slab, with a search for lower electronic states, 2 runs (64 to 67 atoms): 32 to 72 s each on 16 vCPUs (AMD EPYC, Intel Xeon).", "RPBE single point on a slab, with a search for lower electronic states, 2 runs (64 to 67 atoms): 25 to 32 s each on 16 vCPUs (AMD EPYC, Intel Xeon).", "rev-vdW-DF2 force constants of an adsorbate by finite differences in the DFT code (67 atoms): 499 s on 16 vCPUs (Intel Xeon)."]}